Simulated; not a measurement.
{"formula": "Sr2ScCrO6", "space_group": "C2/m", "property": "effective masses", "method": {"name": "r²SCAN+U without spin–orbit coupling or phonons, as the bare bands' conductivity masses, averaged over each edge's carriers at 300 K", "program": "The DFT code and BoltzTraP2 26.3.1", "known_error": "We have no test on magnets, whose masses depend strongly on the functional and the U."}, "notes": ["A carrier's mass is the harmonic mean over directions.", "The distance to the next band is the least at one k-point, among the states within 0.1 eV of the edge.", "A density-of-states mass is that of one band with both spins which would hold as many carriers.", "The moments are held in their order, which a real crystal may have lost at 300 K. Another order, even of nearly the same energy, can halve or double a heavy mass.", "These masses can depend strongly on the U, and with the same U two codes differed by a quarter in one of our tests. Real carriers in such a crystal may hop as small polarons, which are left out.", "Coordinates of k are in the reciprocal axes of the conventional cell.", "The remaining notes are on the crystal's structure and ground state.", "r²SCAN+U can choose the wrong magnetic order, or give one to a crystal that really has none.", "With a U, an order of the d orbitals can distort a crystal far more than it really does."], "caution": "Some of these results are doubtful; see the notes after them.", "structure": {"cell": {"a": 9.546, "b": 5.569, "c": 5.582, "beta": 125.64}, "sites": [["Sr", "4i", 0.2491, 0, 0.7481], ["Sc", "2a", 0, 0, 0], ["Cr", "2d", 0, 0.5, 0.5], ["O", "4i", 0.2668, 0, 0.2307], ["O", "8j", 0.018, 0.2607, 0.2799]], "relaxed_in": "r²SCAN+U (U = 1 eV on Cr)", "starting_structure": "a calculated one from the Alexandria database"}, "values": {"electron_mass_mₑ": 1.4, "electron_masses_by_direction_mₑ": {"at 4° from the normal to the bc plane": 0.86, "at 4° from c": 1.9, "along b": 2.0}, "electron_density_of_states_mass_mₑ": 1.6, "effective_density_of_conduction_states_at_300_K_per_cm3": 4.9e+19, "conduction_bottom_at": "Γ", "distance_to_the_next_conduction_band_of_its_spin_eV": 0.01, "distance_to_the_conduction_bottom_of_the_other_spin_eV": 1.02, "hole_mass_mₑ": 2.6, "hole_masses_by_direction_mₑ": {"at 2° from the normal to the bc plane": 1.7, "along b": 3.0, "at 2° from c": 4.8}, "hole_density_of_states_mass_mₑ": 3.0, "effective_density_of_valence_states_at_300_K_per_cm3": 1.3e+20, "valence_top_at": "near k = (0.02, 0.45, 0.48)", "distance_to_the_next_valence_band_of_its_spin_eV": 0.48, "distance_to_the_valence_top_of_the_other_spin_eV": 0.28}, "ground_state": {"method": "r²SCAN+U", "program": "dft", "energy_above_hull_meV_per_atom": 60, "magnetic_order": "ferromagnetic"}, "notes_on_the_results": {"notes": ["HSE06 puts the conduction bottom at zone-boundary point k = (0.5, 0.5, −0.5), so the electrons' masses may differ from these.", "HSE06 puts the valence top at Γ, so the holes' masses may differ from these.", "The gap of these bands, 0.20 eV, is well under HSE06's, 1.37, but HSE06 can overstate the gaps of such compounds, so either may be the nearer.", "The real crystal may be a metal, without these band edges.", "The remaining notes are on the crystal's structure and ground state.", "The crystal's relaxation began in space group Fm-3m with 10 atoms in the primitive cell, and didn't keep that symmetry.", "In our tests on oxides of tetravalent or pentavalent Cr, so narrow a gap in r²SCAN with a U was typically a quarter of HSE06's. So it may be several times too narrow, though the only one that we could set against measurement was too wide."]}, "run_times": {"this_property": ["r²SCAN+U single point with band energies, 6 runs (10 atoms, 300 k-points, spin-polarised): from 10 s (bands at 1 k-point) to 23 s (bands at 294 k-points) on 16 vCPUs, summing to 1.7 min.", "BoltzTraP2, band interpolation and Boltzmann transport (10 atoms, 6 bands, 633 irreducible k-points): 10 s on 4 vCPUs (AMD EPYC).", "Together these used 28 vCPU-minutes."]}}